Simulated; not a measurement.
{"formula": "CaBiCrO5", "space_group": "Pbca", "property": "relaxed structure and formation energy", "method": {"name": "r²SCAN+U (U = 1 eV on Cr)", "program": "dft", "known_error": "On oxides and halides with a U in our tests, it missed measured formation enthalpies by 0.03 eV per atom and volumes by 1% on average. Its competing phases and elements may have used any of our builds. Put on one zero, their energies agreed within 0.13 meV per atom in nine of ten, but about one magnetic run in fifty ended in another state."}, "notes": ["A learned potential took the relaxation's first steps, and DFT finished it. No distortion of lower symmetry was looked for, except any that an order of spins or orbitals brings, so the crystal may be unstable against one.", "The values with spin–orbit coupling rest on a further run, with no atom moved and the spins started along c. All the others leave it out. In our tests on four compounds of Pb, formation energies lay 0.12 eV per atom below measured enthalpies on average without the coupling, and 0.03 below with it.", "The hull is built from a list of measured and predicted phases of these elements, in the same method. Most of those were relaxed by a learned potential and then loosely by DFT, which in a few left the potential's cell as it was.", "The energies of the metals with a U, and of O₂, F₂ and Cl₂, each have a shift that is fitted to measured formation enthalpies.", "A label such as O1 counts that element's sites, in the structure's order.", "The formation energy is relative to fcc Ca, rhombohedral Bi, Cr's fitted energy and O₂'s fitted energy.", "r²SCAN+U can choose the wrong magnetic order, or give one to a crystal that really has none."], "caution": "Some of these results are doubtful; see the notes after them.", "structure": {"cell": {"a": 5.453, "b": 15.401, "c": 11.121}, "sites": [["Ca", "8c", 0.0076, 0.0539, 0.1416], ["Bi", "8c", 0.0477, 0.734, 0.1523], ["Cr", "8c", 0.0148, 0.0966, 0.5953], ["O", "8c", 0.0462, 0.1974, 0.6657], ["O", "8c", 0.1357, 0.5295, 0.8141], ["O", "8c", 0.1612, 0.6205, 0.0299], ["O", "8c", 0.2044, 0.5693, 0.5466], ["O", "8c", 0.2391, 0.1545, 0.2675]], "relaxed_in": "r²SCAN+U (U = 1 eV on Cr)", "before_relaxation": {"source": "a calculated one from the Materials Project", "space_group": "Pbca", "cell": {"a": 5.539, "b": 15.596, "c": 11.405}, "sites": [["Ca", "8c", 0.0034, 0.0519, 0.141], ["Bi", "8c", 0.0494, 0.7329, 0.1551], ["Cr", "8c", 0.0168, 0.0971, 0.5948], ["O", "8c", 0.0603, 0.1948, 0.6714], ["O", "8c", 0.1237, 0.5271, 0.8146], ["O", "8c", 0.1646, 0.6249, 0.0252], ["O", "8c", 0.2054, 0.5664, 0.5436], ["O", "8c", 0.2388, 0.1516, 0.2665]]}}, "values": {"formation_energy_eV_per_atom": -2.171, "energy_above_hull_meV_per_atom": 24, "band_gap_eV": 0.52, "gap_is_direct": false, "least_direct_gap_eV": 0.55, "density_g_per_cm3": 5.42, "volume_Å3_per_atom": 14.59, "magnetic_order": "ferromagnetic", "kind_of_order_is_decided_in_this_method": false, "net_moment_μB_per_formula_unit": 1.0, "formation_energy_with_spin_orbit_eV_per_atom": -2.116, "band_gap_with_spin_orbit_eV": 0.5, "dimensions_of_bonding": 3, "is_polar": false, "nearest_neighbours_Å": {"Cr–O": 1.66, "Bi–O": 2.12, "Ca–O": 2.36}, "neighbours": {"Ca": "7 O at 2.36 to 2.45 Å", "Bi": "5 O at 2.12 to 2.46 Å", "Cr": "4 O at 1.66 to 1.75 Å [CrO₄ tetrahedron, angles 103 to 119°]", "O1": "1 Cr at 1.75 Å and 2 Bi at 2.34 and 2.46 Å", "O2 and O4": "1 Cr at 1.66 to 1.68 Å and 2 Ca at 2.40 to 2.45 Å", "O3": "1 Cr at 1.73 Å, 1 Bi at 2.30 Å and 1 Ca at 2.42 Å", "O5": "2 Bi at 2.12 and 2.18 Å and 2 Ca at 2.36 and 2.44 Å"}, "shortest_distances_of_other_pairs_Å": {"Bi–Bi": 3.49, "Bi–Cr": 3.49, "Ca–Cr": 3.52, "Ca–Ca": 3.56, "Ca–Bi": 3.61, "Cr–Cr": 3.66}, "lowest_mixture_of_other_formulas": [{"formula": "CaCrO4", "space_group": "I4_1/amd", "share_of_atoms": 0.469, "formation_energy_eV_per_atom": -2.456, "structure_is_from": "the Materials Project"}, {"formula": "Bi14CrO24", "space_group": "P1", "share_of_atoms": 0.203, "formation_energy_eV_per_atom": -1.435, "structure_is_from": "the Materials Project"}, {"formula": "CaBi2O4", "space_group": "C2/c", "share_of_atoms": 0.182, "formation_energy_eV_per_atom": -1.959, "structure_is_from": "the Materials Project"}, {"formula": "CaCr2O4", "space_group": "Pnma", "share_of_atoms": 0.146, "formation_energy_eV_per_atom": -2.708, "structure_is_from": "the Materials Project"}], "energy_above_that_mixture_meV_per_atom": 24}, "notes_on_the_results": {"notes": ["Through its 7 O, Ca shares edges with 3 Ca and 2 Bi, and corners with 1 Bi and 5 Cr. Through its 5 O, Bi shares edges with 2 Ca and 2 Bi, and corners with 1 Ca and 3 Cr. Through its 4 O, Cr shares corners with 5 Ca and 3 Bi.", "No other structure of this formula was found to lie lower.", "The magnetic order is undecided, since the lowest states are too close to rank with confidence.", "The gap depends on the order: in r²SCAN+U and on the same k-points, another state, with opposed spins and no net moment, has a gap that is 0.19 eV wider.", "Occupations of the d shells' natural orbitals, out of 1 for each spin, with U = 1 eV on Cr: Cr, majority 0.96, 0.44, 0.43, 0.41, 0.37 and minority 0.38, 0.37, 0.35, 0.33, 0.25.", "The electrons with a U may settle in several states, and this is the lowest that a search found in this cell.", "The band gap is indirect, from a point near k = (0.31, 0, 0) to Γ. Both edges of the gap belong to the majority spin. The least direct gap within one spin lies at Γ. Here k is in the reciprocal axes of the conventional cell.", "Spin–orbit coupling changes the gap by at most a third, and on average narrows the direct gaps by under a third of the least one, so the bands are taken not to be inverted by it. Its band edges weren't searched for again with spin–orbit coupling, so its gap with that may be too wide.", "In our tests on oxides of tetravalent or pentavalent Cr, so narrow a gap in r²SCAN with a U was typically a quarter of HSE06's. So it may be several times too narrow, though the only one that we could set against measurement was too wide."]}, "run_times": {"relaxation_and_ground_state": ["The learned potential PET-OMat, first guess at the structure, which DFT may not use (64 atoms): 11 s on 4 vCPUs (AMD EPYC).", "r²SCAN+U single point, 18 runs (64 atoms): from 34 s (16 k-points, light settings) to 4.8 min (16 k-points, spin-polarised, light settings) on 4 vCPUs, summing to 40 min.", "r²SCAN+U single point, 21 runs (spin-polarised): from 26 s (64 atoms, 16 k-points, light settings) to 2.7 min (128 atoms, 24 k-points) on 16 vCPUs, summing to 26 min.", "r²SCAN+U single point, 3 runs (64 atoms, spin-polarised): from 4 s (16 k-points, light settings) to 9 s (48 k-points) on one H100 GPU, summing to 18 s.", "r²SCAN+U search for the lowest filling of the orbitals (64 atoms, 4 k-points, spin-polarised, light settings): 5.6 min on 16 vCPUs (Intel Xeon).", "r²SCAN+U search for the lowest filling of the orbitals (64 atoms, 4 k-points, spin-polarised, light settings): 92 s on 4 vCPUs (Intel Xeon 6975P-C).", "r²SCAN+U relaxation (64 atoms, 30 k-points, spin-polarised, 8 steps): 1.8 min on 16 vCPUs (AMD EPYC).", "r²SCAN+U single point with band energies, 4 runs (64 atoms, spin-polarised): from 62 s (48 k-points, bands at 12 k-points) to 2.9 min (48 k-points, bands at 55 k-points) on 16 vCPUs (AMD EPYC), summing to 6.8 min.", "r²SCAN+U+SOC single point with band energies (64 atoms, 16 k-points, bands at 19 k-points): 3.6 min on 16 vCPUs (AMD EPYC).", "Together these used 14 vCPU-hours and 18 s of an H100."]}}